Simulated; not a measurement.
{"formula": "Mg2CdPuO6", "space_group": "R3", "property": "orbital make-up of the electronic states", "method": {"name": "r²SCAN+U (U = 1 eV on Pu), with Löwdin's projections of the states", "program": "dft", "known_error": "We haven't tested it with a U on an f shell, and without a U another choice of orbitals often changes a share by 10 to 60% of itself, and typically moves a centre by 0.1 eV, or by 0.3 for an early metal's d and 0.7 for a metal's p."}, "notes": ["The DFT code projects the states on free atoms' orbitals, made orthogonal by Löwdin's method, and our own script averages over energy, so counts and shares are approximate.", "A shell's centre is the mean energy of the middle 80% of its filled states, over all its element's atoms, and its marks are the means around their 10% and 90% points. Its count includes its share of the bonds, so a formally empty shell has one too.", "What a shell has below the lowest energy that is counted, as in the 2s bands of N, O and F, is left out, so its count can be short.", "In our tests against measurement (in arXiv:1505.05245 and arXiv:2007.11150), r²SCAN put the d states of Zn and Cd 1.6 to 3.2 eV too high.", "Energies are from the valence-band top, and states are counted down to −12 eV, or −17 for Cd 4d. A shell may have gaps between its marks, so its centre is a mean and needn't be a level. Weight in a distant band can pull a mark far out, and the centre too.", "The U lowers the filled states of the shell that it acts on and raises the empty ones, so these figures depend on its size.", "In reality the 5f states of Pu are much changed by spin–orbit coupling and by correlation, which are left out, so their figures are only a rough guide.", "The shares of the highest filled and the lowest empty state are means over any states that are degenerate with them. Those within 0.3 eV can differ, since a flatter band nearby can outweigh that state.", "The rest of the states lies in shells that aren't named, such as most elements' outer s, or in no orbital, as between the atoms. Most metals' empty p shells aren't projected on, so their neighbours' counts and shares take in part of that weight.", "The d shell of Pu is wide enough to take in part of the neighbours' states, so its weight in the filled states can be too high.", "The remaining notes are on the crystal's structure and ground state.", "With spin–orbit coupling a gap in r²SCAN+U is usually too narrow, so it needn't be nearer the real one than the gap without.", "r²SCAN+U can choose the wrong magnetic order, or give one to a crystal that really has none."], "caution": "The crystal's structure or ground state is in some doubt; see the notes after the results.", "values": {"filled_shells": {"Cd 4d": {"electrons_per_atom": 9.9, "centre_eV": -6.83, "lower_mark_eV": -7.0, "upper_mark_eV": -5.0}, "Pu 6d": {"electrons_per_atom": 1.6, "centre_eV": -3.93, "lower_mark_eV": -5.3, "upper_mark_eV": -2.2}, "Pu 5f": {"electrons_per_atom": 4.7, "centre_eV": -2.02, "lower_mark_eV": -3.7, "upper_mark_eV": -0.5}, "O 2p": {"electrons_per_atom": 4.9, "centre_eV": -2.59, "lower_mark_eV": -4.6, "upper_mark_eV": -1.1}}, "shares_within_0.3_eV_of_the_valence_band_top_percent": {"Pu 5f": 51, "O 2p": 44, "Cd 4d": 2, "the rest": 4}, "shares_within_0.3_eV_of_the_conduction_band_bottom_percent": {"Pu 5f": 78, "O 2p": 18, "the rest": 4}, "shares_of_the_highest_filled_state_percent": {"O 2p": 48, "Pu 5f": 47, "Cd 4d": 2, "the rest": 3}, "shares_of_the_lowest_empty_state_percent": {"Pu 5f": 83, "O 2p": 13, "the rest": 4}, "other_spins_edge_below_the_valence_band_top_eV": 0.58, "other_spins_edge_above_the_conduction_band_bottom_eV": 0.72, "top_and_bottom_have_opposite_spins": false}, "structure": {"cell": {"a": 5.388, "c": 14.556}, "sites": [["Mg", "3a", 0, 0, 0], ["Mg", "3a", 0, 0, 0.4867], ["Cd", "3a", 0, 0, 0.2079], ["Pu", "3a", 0, 0, 0.6929], ["O", "9b", 0.0162, 0.3502, 0.7598], ["O", "9b", 0.0284, 0.634, 0.2666]], "relaxed_in": "r²SCAN+U (U = 1 eV on Pu)", "starting_structure": "a calculated one from the Alexandria database"}, "ground_state": {"method": "r²SCAN+U", "program": "dft", "energy_above_hull_meV_per_atom": 88, "magnetic_order": "ferromagnetic"}, "notes_on_the_results": {"notes": ["The remaining notes are on the crystal's structure and ground state.", "The ground state's moments on plutonium are the spins alone, without the orbital moments that spin–orbit coupling brings. The real moments on plutonium, and their order, may be quite different, or they may vanish.", "The electrons with a U may settle in several states, and this is the lowest that a search found in this cell."]}, "run_times": {"this_property": ["r²SCAN+U single point with density of states (10 atoms, 6×6×6 k-mesh, 13×13×13 k-mesh for the density of states, spin-polarised): 74 s on 16 vCPUs (Intel Xeon)."]}}